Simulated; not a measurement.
{"formula": "CaYGa4", "space_group": "I-4m2", "property": "electric field gradients and quadrupole couplings", "method": {"name": "r²SCAN", "program": "dft", "known_error": "In our tests on 74 crystals, 83 quadrupole couplings of various elements lay typically 10% from the measured ones, and within 25% four times in five, though small ones can be far off."}, "notes": ["The gradients are for atoms at rest. Vzz is the tensor's principal value of largest size. A coupling is the size of eQVzz/h, for the isotope's tabulated quadrupole moment Q (Stone, IAEA, INDC(NDS)-0833, 2021). A site's number counts its element's sites in the structure's order."], "caution": "Some of these results are doubtful; see the notes after them.", "values": {"sites": {"Ca": {"Vzz_1e21_V_per_m2": -0.17, "asymmetry": 0.0, "isotope": "43Ca", "quadrupole_coupling_size_MHz": 0.172, "highest_NQR_line_MHz": 0.037}, "Y": {"Vzz_1e21_V_per_m2": -0.35, "asymmetry": 0.0}, "Ga1": {"Vzz_1e21_V_per_m2": 3.84, "asymmetry": 0.28, "Vzz_axis": "at right angles to c", "isotope": "69Ga", "quadrupole_coupling_size_MHz": 15.9, "highest_NQR_line_MHz": 8.04}, "Ga2": {"Vzz_1e21_V_per_m2": 2.68, "asymmetry": 0.44, "Vzz_axis": "at right angles to c", "isotope": "69Ga", "quadrupole_coupling_size_MHz": 11.1, "highest_NQR_line_MHz": 5.73}}}, "structure": {"cell": {"a": 4.181, "c": 14.811}, "sites": [["Ca", "2a", 0, 0, 0], ["Y", "2c", 0, 0.5, 0.25], ["Ga", "4e", 0, 0, 0.4165], ["Ga", "4f", 0, 0.5, 0.6682]], "relaxed_in": "r²SCAN", "starting_structure": "a calculated one from the Alexandria database"}, "ground_state": {"method": "r²SCAN", "program": "dft", "energy_above_hull_meV_per_atom": 46, "magnetic_order": "none"}, "notes_on_the_results": {"notes": ["By Löwdin's projections, Ga1's p orbital along the axis of Vzz holds 0.84 electrons, and the two across it 0.79 each on average; Ga2's p orbital along the axis of Vzz holds 0.86 electrons, and the two across it 0.79 each on average. These counts move charge from anions to cations, so they compare only between sites with like neighbours, and to about 0.03 electron. In our tests an imbalance of under 0.2 electron followed the gradient poorly.", "At Ca and Y, a coarser mesh of k-points may change the gradient by up to a quarter, or by 0.04 × 10²¹ V/m² where it is small."]}, "run_times": {"this_property": ["r²SCAN single point with electric field gradients (6 atoms, 3,087 k-points): 17 s on 16 vCPUs (AMD EPYC).", "r²SCAN single point with electric field gradients (6 atoms, 1,728 k-points): 29 s on 4 vCPUs (AMD EPYC).", "r²SCAN single point (6 atoms, 800 k-points): 26 s on 4 vCPUs (AMD EPYC).", "Together these used 8.2 vCPU-minutes."]}}